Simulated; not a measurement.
{"formula": "ScMgIn2", "space_group": "P4/mmm", "property": "electric field gradients and quadrupole couplings", "method": {"name": "r²SCAN", "program": "dft", "known_error": "In our tests on 74 crystals, 83 quadrupole couplings of various elements lay typically 10% from the measured ones, and within 25% four times in five, though small ones can be far off."}, "notes": ["The gradients are for atoms at rest. Vzz is the tensor's principal value of largest size. A coupling is the size of eQVzz/h, for the isotope's tabulated quadrupole moment Q (Stone, IAEA, INDC(NDS)-0833, 2021).", "Spin–orbit coupling is left out, which can move the gradients at and beside In. In our tests it moved some heavy elements' by next to nothing, and Bi's in Bi₂Se₃ by over half."], "caution": "Some of these results are doubtful; see the notes after them.", "values": {"sites": {"Sc": {"Vzz_1e21_V_per_m2": -0.39, "asymmetry": 0.0, "isotope": "45Sc", "quadrupole_coupling_size_MHz": 2.07, "highest_NQR_line_MHz": 0.443}, "Mg": {"Vzz_1e21_V_per_m2": 0.69, "asymmetry": 0.0, "isotope": "25Mg", "quadrupole_coupling_size_MHz": 3.3, "highest_NQR_line_MHz": 0.989}, "In": {"Vzz_1e21_V_per_m2": 10.6, "asymmetry": 0.92, "Vzz_axis": "at right angles to c", "isotope": "115In", "quadrupole_coupling_size_MHz": 198, "highest_NQR_line_MHz": 30.6}}}, "structure": {"cell": {"a": 4.485, "c": 4.338}, "sites": [["Sc", "1a", 0, 0, 0], ["Mg", "1c", 0.5, 0.5, 0], ["In", "2e", 0, 0.5, 0.5]], "relaxed_in": "r²SCAN", "starting_structure": "a calculated one from the Alexandria database"}, "ground_state": {"method": "r²SCAN", "program": "dft", "energy_above_hull_meV_per_atom": 0, "magnetic_order": "none"}, "notes_on_the_results": {"notes": ["By Löwdin's projections, In's p orbital along the axis of Vzz holds 0.78 electrons, and the two across it 0.95 each on average. These counts move charge from anions to cations, so they compare only between sites with like neighbours, and to about 0.03 electron. In our tests an imbalance of under 0.2 electron followed the gradient poorly.", "At Sc and Mg, a coarser mesh of k-points may change the gradient by up to a quarter, or by 0.04 × 10²¹ V/m² where it is small.", "Where the asymmetry is near 1, Vzz's sign and axis say little."]}, "run_times": {"this_property": ["r²SCAN single point with electric field gradients (4 atoms, 11,492 k-points): 13 s on 16 vCPUs (AMD EPYC).", "r²SCAN single point with electric field gradients (4 atoms, 4,212 k-points): 19 s on 4 vCPUs (AMD EPYC).", "r²SCAN single point (4 atoms, 2,420 k-points): 17 s on 4 vCPUs (AMD EPYC).", "Together these used 5.9 vCPU-minutes."]}}